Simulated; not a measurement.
{"material": "amorphous SiO₂/largely crystalline HfO₂ with an oxide layer of 75% Sn and 25% Na", "family": "dipole layers between amorphous silica and largely crystalline hafnia", "design": {"dopant": "Na", "codopant": "Sn", "share": 75}, "added_cations_1e14_per_cm2": {"Na": 1.81, "Sn": 5.44}, "method": "Learned potentials made this structure. NEP89 quenched the two films, and PET-MAD relaxed them, and then, with every mass set to 25 u, melted the middle of the stack at 5000 K, held it at 3200 K for 4.5 ps, cooled it to 1400 K in 9 ps and then to 100 K, and relaxed it. r²SCAN at 500 eV (PAW, Γ point, dipole correction) then relaxed it for up to 12 steps, towards 0.12 eV/Å. Atoms tagged 0 stayed where the potentials put them, and those tagged 2 moved as one body. The undoped stacks' and crystalline oxides' values were calculated beforehand in the DFT code, with the same PAW files. A threshold shift is the vacuum step of a blank, which is the same stack with a layer of HfO₂, less this stack's.", "check_against_measurements": "This method missed its check: for six elements, differences between mean shifts were 0.32 V off, where 0.25 was allowed and predicting no change gives 0.44. That supports a large change's direction, and not its size. The other quantities are unchecked. No measured shift was compared for Na. No measured shift was compared for Sn.", "limits": "There is no silicon channel, gate metal or fixed charge, and the layer was put at the interface by hand. The potentials have no explicit long-range electrostatics. PET-MAD's energies favour large dipoles more than r²SCAN's do, so it probably exaggerates differences between layers. The slab's free faces can set its gap. The melt's height is fixed by an assumed volume for each oxide, which the added thickness mostly repeats.", "note": "This is one small glass. Its step scatters from glass to glass by 0.6 to 1.2 V, depending on the layer, so only the mean of many is a prediction. A state's shares are as the DFT code divides it among the atoms, and another division would give other shares.", "zero_of_the_shifts": "The blank only adds HfO₂ to HfO₂, which should shift nothing, yet its vacuum step lies 0.26 ± 0.05 V from that of the stack with no layer, for an unknown cause. So the zero of these shifts is unsure by about that much, and those from the blank were mostly more negative than the measured ones.", "threshold_shift_of_all_cells_V": {"mean": -0.454, "standard_error": 0.077, "cells": 123, "mean_from_the_stack_with_no_layer": -0.196}, "r2SCAN": {"vacuum_step_hafnia_less_silica_eV": -0.307, "slab_gap_eV": 2.983, "highest_filled_state_shares": {"O": 0.96, "Si": 0.0, "Hf": 0.04, "Sn": 0.0, "Na": 0.0}, "lowest_empty_state_shares": {"O": 0.58, "Si": 0.03, "Hf": 0.06, "Sn": 0.32, "Na": 0.02}, "threshold_shift_V": -0.96, "largest_force_left_eV_per_angstrom": 0.115, "dopants": {"Na": {"effective_coordination_number": 4.36, "oxygen_bond_angstrom": 2.38, "share_of_its_oxygens_on_Si": 0.78, "share_of_its_oxygens_on_Hf": 0.22}, "Sn": {"effective_coordination_number": 4.99, "oxygen_bond_angstrom": 2.017, "share_of_its_oxygens_on_Si": 0.33, "share_of_its_oxygens_on_Hf": 0.67}}, "Si_O_Si_bridges": 42, "oxygens_on_one_Si": 12, "O_O_bonds": 0}, "structure_from_the_learned_potentials": {"cell_angstrom": [10.5, 10.5, 29.0], "elements": "O O Si O O O O O O Si Si O Si Si Si O O O Si O O O Si O O O Si Si O O Si O O O Si O Si O O Si O O O O O Si O Si O Si Si O O Si Si Si O O O O O Si O O O O Si Si O O O O Hf O O Hf Hf O O Hf O O O Hf O O O O O O O O O Hf O O O Hf Hf O O Hf O Hf O O Hf O Hf O Hf O O O Hf O Hf Hf O O O O O Hf Hf O Hf Hf Hf Hf O O O O O O Hf O O O O Hf O O O Sn O Sn O O O O O Na O Na Sn Sn O O Sn O Sn O O", "tags": "011110111000001011111011111000010110111000100010011000110110111011010101211221211111222112112222112221111222212121111222221121121111112211222222111111111111111111111", "positions_angstrom": [[4.499, 5.243, 8.046], [1.007, 1.796, 9.866], [10.079, 0.282, 15.505], [9.126, 9.783, 16.331], [0.455, 10.219, 11.519], [5.368, 9.921, 7.876], [6.52, 4.4, 13.009], [0.26, 9.496, 9.303], [1.709, 5.446, 12.439], [0.792, 3.009, 8.697], [7.914, 2.068, 6.422], [8.447, 5.785, 8.556], [2.76, 0.124, 5.682], [0.438, 2.083, 5.912], [9.24, 4.913, 9.766], [2.792, 8.955, 5.268], [10.243, 7.134, 15.512], [1.436, 7.703, 11.066], [9.125, 6.172, 14.916], [7.014, 6.73, 11.778], [0.073, 5.669, 10.343], [0.823, 3.657, 5.527], [4.954, 8.732, 10.645], [6.302, 1.215, 9.851], [9.305, 8.109, 11.246], [8.881, 0.582, 10.02], [2.052, 4.473, 13.692], [3.788, 9.513, 8.069], [1.086, 4.467, 7.978], [6.609, 2.054, 5.417], [2.963, 7.455, 6.099], [4.961, 7.3, 9.845], [4.731, 3.863, 5.792], [5.62, 8.823, 15.922], [4.425, 5.794, 9.609], [4.02, 1.155, 5.263], [1.532, 6.072, 10.971], [7.198, 0.554, 14.611], [6.52, 9.355, 10.579], [8.201, 5.135, 7.099], [9.337, 1.757, 5.669], [6.716, 5.608, 6.53], [1.776, 5.166, 15.172], [8.079, 3.522, 7.126], [2.84, 0.066, 7.301], [6.01, 0.874, 8.292], [5.432, 4.917, 10.582], [5.057, 2.26, 5.95], [9.622, 5.495, 6.328], [0.022, 0.476, 10.083], [7.38, 0.272, 10.649], [3.342, 8.028, 7.576], [1.396, 0.926, 5.222], [5.08, 5.308, 6.517], [8.092, 10.275, 13.525], [6.73, 5.142, 11.548], [7.493, 1.018, 7.613], [7.67, 0.635, 12.199], [2.475, 7.896, 14.68], [1.676, 6.366, 6.116], [2.849, 5.654, 10.089], [8.309, 7.492, 12.398], [9.817, 3.476, 9.292], [4.261, 6.503, 5.719], [3.812, 9.551, 9.732], [9.128, 6.414, 13.28], [0.707, 5.04, 6.466], [0.236, 8.736, 10.777], [0.707, 1.94, 7.494], [1.048, 3.205, 13.758], [5.08, 1.998, 7.562], [7.72, 8.719, 13.286], [9.043, 4.8, 22.239], [3.842, 2.706, 18.297], [1.191, 0.148, 15.645], [3.792, 2.213, 23.345], [7.292, 2.214, 23.347], [3.669, 10.43, 14.509], [5.541, 6.162, 23.72], [1.966, 9.173, 18.537], [5.062, 1.548, 16.294], [9.147, 7.663, 19.83], [9.167, 5.141, 19.968], [6.227, 6.935, 16.661], [0.288, 8.936, 21.963], [9.044, 3.358, 23.769], [3.791, 8.935, 21.96], [0.016, 3.184, 17.814], [7.314, 5.255, 18.136], [3.795, 6.214, 21.761], [9.593, 1.836, 15.602], [7.637, 6.521, 15.401], [7.286, 8.934, 21.962], [9.036, 10.048, 22.246], [7.289, 6.216, 21.761], [9.037, 0.914, 23.719], [2.002, 5.056, 20.111], [0.401, 6.521, 19.575], [5.539, 10.052, 22.249], [7.296, 3.685, 21.953], [2.041, 3.355, 23.763], [0.182, 1.3, 19.752], [0.316, 10.486, 18.301], [4.241, 8.552, 14.22], [7.192, 2.656, 18.029], [0.292, 6.216, 21.76], [5.544, 4.802, 22.238], [5.54, 0.917, 23.726], [0.288, 7.459, 23.349], [8.944, 10.32, 20.08], [3.79, 7.46, 23.349], [0.994, 5.558, 17.811], [9.036, 8.604, 23.774], [5.515, 5.103, 20.098], [5.488, 3.854, 18.405], [2.098, 7.662, 19.955], [7.37, 6.65, 19.595], [0.29, 2.212, 23.343], [2.039, 6.16, 23.716], [3.794, 3.684, 21.951], [2.04, 0.913, 23.716], [0.288, 0.965, 21.76], [7.695, 7.79, 17.811], [7.155, 1.156, 19.672], [7.286, 7.459, 23.35], [7.327, 10.463, 18.043], [2.128, 3.845, 18.38], [2.039, 10.047, 22.244], [1.559, 6.924, 16.241], [3.796, 6.494, 19.546], [2.985, 7.734, 17.524], [5.461, 10.392, 20.115], [9.666, 10.389, 13.921], [8.963, 2.35, 19.883], [3.797, 0.965, 21.762], [2.039, 8.603, 23.772], [3.846, 1.174, 19.671], [3.748, 5.144, 18.121], [7.287, 0.965, 21.763], [0.292, 3.685, 21.949], [5.537, 8.606, 23.778], [2.043, 4.799, 22.238], [9.04, 6.162, 23.718], [5.542, 3.36, 23.764], [9.337, 4.584, 15.299], [6.391, 0.116, 16.334], [0.365, 7.989, 17.966], [3.102, 1.0, 16.08], [5.031, 6.726, 14.777], [2.143, 10.349, 20.196], [1.877, 2.353, 19.741], [5.668, 4.7, 16.335], [8.116, 4.578, 10.894], [1.509, 9.888, 13.503], [2.146, 2.749, 16.444], [8.1, 2.863, 14.033], [0.374, 3.344, 15.667], [5.184, 4.808, 14.45], [4.497, 8.624, 12.199], [5.507, 7.275, 18.807], [9.114, 9.166, 18.26], [3.616, 4.024, 13.612], [8.755, 3.81, 18.489], [3.28, 0.118, 17.893], [5.571, 2.407, 19.942]]}, "structure_after_r2SCAN": {"cell_angstrom": [10.5, 10.5, 29.0], "elements": "O O Si O O O O O O Si Si O Si Si Si O O O Si O O O Si O O O Si Si O O Si O O O Si O Si O O Si O O O O O Si O Si O Si Si O O Si Si Si O O O O O Si O O O O Si Si O O O O Hf O O Hf Hf O O Hf O O O Hf O O O O O O O O O Hf O O O Hf Hf O O Hf O Hf O O Hf O Hf O Hf O O O Hf O Hf Hf O O O O O Hf Hf O Hf Hf Hf Hf O O O O O O Hf O O O O Hf O O O Sn O Sn O O O O O Na O Na Sn Sn O O Sn O Sn O O", "tags": "011110111000001011111011111000010110111000100010011000110110111011010101211221211111222112112222112221111222212121111222221121121111112211222222111111111111111111111", "positions_angstrom": [[4.499, 5.243, 8.046], [1.03, 1.843, 9.871], [10.092, 0.671, 15.36], [9.183, 10.123, 16.145], [0.45, 10.221, 11.401], [5.368, 9.921, 7.876], [6.485, 4.629, 12.998], [0.242, 9.633, 9.143], [1.763, 5.798, 12.385], [0.792, 3.009, 8.697], [7.914, 2.068, 6.422], [8.447, 5.785, 8.556], [2.76, 0.124, 5.682], [0.438, 2.083, 5.912], [9.251, 4.921, 9.762], [2.792, 8.955, 5.268], [10.128, 7.5, 15.38], [1.484, 7.781, 10.704], [9.045, 6.488, 14.818], [7.052, 6.883, 11.676], [0.11, 5.647, 10.306], [0.823, 3.657, 5.527], [4.983, 8.811, 10.594], [6.274, 1.3, 9.824], [9.349, 8.121, 11.034], [8.878, 0.672, 9.975], [2.018, 4.818, 13.642], [3.788, 9.513, 8.069], [1.086, 4.467, 7.978], [6.609, 2.054, 5.417], [2.963, 7.455, 6.099], [4.959, 7.369, 9.805], [4.731, 3.863, 5.792], [5.534, 9.181, 15.76], [4.45, 5.846, 9.583], [4.02, 1.155, 5.263], [1.562, 6.163, 10.843], [7.212, 0.744, 14.508], [6.544, 9.44, 10.5], [8.201, 5.135, 7.099], [9.337, 1.757, 5.669], [6.716, 5.608, 6.53], [1.698, 5.556, 15.081], [8.079, 3.522, 7.126], [2.84, 0.066, 7.301], [6.01, 0.874, 8.292], [5.48, 5.011, 10.549], [5.057, 2.26, 5.95], [9.622, 5.495, 6.328], [0.009, 0.545, 10.017], [7.374, 0.376, 10.599], [3.342, 8.028, 7.576], [1.396, 0.926, 5.222], [5.08, 5.308, 6.517], [8.14, 10.503, 13.427], [6.762, 5.286, 11.517], [7.493, 1.018, 7.613], [7.62, 0.821, 12.116], [2.34, 8.297, 14.481], [1.676, 6.366, 6.116], [2.883, 5.653, 10.034], [8.372, 7.64, 12.257], [9.8, 3.478, 9.269], [4.261, 6.503, 5.719], [3.804, 9.61, 9.715], [9.156, 6.559, 13.17], [0.707, 5.04, 6.466], [0.254, 8.79, 10.568], [0.707, 1.94, 7.494], [0.972, 3.583, 13.66], [5.08, 1.998, 7.562], [7.908, 8.931, 13.122], [9.017, 5.387, 22.021], [3.846, 3.195, 18.064], [1.207, 0.577, 15.495], [3.766, 2.8, 23.126], [7.266, 2.801, 23.128], [3.636, 10.788, 14.337], [5.514, 6.749, 23.502], [1.933, 9.704, 18.317], [5.056, 1.995, 15.975], [9.106, 8.221, 19.64], [9.131, 5.697, 19.745], [6.19, 7.325, 16.514], [0.262, 9.523, 21.745], [9.018, 3.944, 23.55], [3.765, 9.522, 21.742], [0.013, 3.617, 17.706], [7.269, 5.775, 17.956], [3.769, 6.801, 21.543], [9.561, 2.202, 15.507], [7.528, 6.876, 15.168], [7.26, 9.521, 21.744], [9.01, 10.635, 22.028], [7.263, 6.802, 21.543], [9.011, 1.501, 23.501], [2.0, 5.615, 19.894], [0.369, 7.059, 19.384], [5.513, 10.639, 22.031], [7.27, 4.272, 21.735], [2.014, 3.942, 23.544], [0.16, 1.873, 19.516], [0.284, 11.006, 18.103], [4.144, 8.878, 14.114], [7.186, 3.178, 17.846], [0.266, 6.803, 21.542], [5.518, 5.389, 22.02], [5.514, 1.504, 23.507], [0.262, 8.046, 23.131], [8.914, 10.89, 19.856], [3.764, 8.047, 23.131], [0.922, 6.022, 17.65], [9.009, 9.19, 23.556], [5.493, 5.67, 19.901], [5.469, 4.363, 18.258], [2.06, 8.217, 19.746], [7.33, 7.19, 19.405], [0.264, 2.799, 23.125], [2.013, 6.747, 23.498], [3.768, 4.271, 21.733], [2.014, 1.5, 23.498], [0.261, 1.552, 21.542], [7.665, 8.271, 17.59], [7.148, 1.696, 19.456], [7.26, 8.046, 23.132], [7.314, 10.967, 17.818], [2.132, 4.346, 18.192], [2.013, 10.634, 22.026], [1.455, 7.367, 16.092], [3.748, 7.034, 19.335], [2.919, 8.216, 17.311], [5.45, 10.939, 19.884], [9.702, 10.797, 13.77], [8.933, 2.922, 19.711], [3.771, 1.552, 21.544], [2.013, 9.19, 23.554], [3.829, 1.694, 19.458], [3.736, 5.654, 17.921], [7.261, 1.552, 21.545], [0.266, 4.272, 21.731], [5.511, 9.193, 23.56], [2.017, 5.386, 22.02], [9.014, 6.749, 23.5], [5.516, 3.946, 23.546], [9.235, 4.942, 15.369], [6.259, 0.474, 16.18], [0.336, 8.486, 17.767], [3.092, 1.456, 15.855], [4.874, 7.038, 14.709], [2.128, 10.896, 19.962], [1.888, 2.893, 19.56], [5.677, 5.055, 16.217], [8.135, 4.645, 10.911], [1.492, 10.287, 13.355], [2.111, 3.161, 16.284], [7.911, 3.076, 14.131], [0.313, 3.721, 15.568], [5.13, 5.134, 14.374], [4.533, 8.775, 12.139], [5.472, 7.803, 18.599], [9.073, 9.666, 18.08], [3.563, 4.299, 13.6], [8.738, 4.348, 18.28], [3.323, 0.586, 17.667], [5.556, 2.943, 19.759]]}, "run_times": ["melt and quench of 2 cells with the learned potential PET-MAD, 64 runs (165 atoms): 2,116 to 9,102 s each on 4 vCPUs (AMD EPYC, Intel Xeon).", "r²SCAN relaxation, 128 runs (165 atoms): 138 to 1,027 s each on 16 vCPUs (AMD EPYC, Intel Xeon).", "HSE06 single point, 4 runs (165 atoms): 750 to 912 s each on 16 vCPUs (Intel Xeon)."]}